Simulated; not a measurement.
{"step": "CH3N(CH2)CH2C(CH3)(O)O* → CH3N(CH2)CH2* + CH3C(O)O*", "face": "Cu(111)", "about": "Part of a network of reactions for the thermal atomic layer deposition of Cu on itself. The slab was cut from the crystal at rev-vdW-DF2's lattice (a = 3.608 Å), and is 6.2 Å thick, with its lowest 50% of atoms held. In rev-vdW-DF2's tests of this slab with Cl, CO and an adatom, a finer k-mesh than the energies' moved an energy of adsorption by up to 0.02 eV (1.4%), a wider cell (where the site was the same) by 0.03 eV (2.2%), and more held layers by 0.04 eV (3.0%), where the percentages are of those energies' mean size.", "method": "Plane-wave PAW DFT in our DFT code. rev-vdW-DF2 made the structures and vibrations, from starts that learned potentials proposed, and r²SCAN+rVV10, optB88-vdW and RPBE are single points on those structures. optB88-vdW is close kin to rev-vdW-DF2, so their agreement shows little, and RPBE has no dispersion, so it binds large fragments too weakly. A star marks what is adsorbed. Each fragment is alone in its cell on a clean face, where a film that grows is crowded and rough. Energies are electronic, with no zero-point energy unless they say so. The slab is Cu64, with its lowest 32 atoms held, in a cell of 0.90 nm² by 25 Å, with a dipole correction. Its k-mesh is 2×2 shifted for structures and 4×4 shifted for energies, which are extrapolated from a Gaussian smearing of 0.2 eV. Each energy had a search for lower electronic states. rev-vdW-DF2's also tested for a magnet, and the other methods have spin only where it found one. Wavenumbers are with the slab held still, so by the reduced mass the stretch of a bond to one of its atoms is too low, by up to about half where that atom is much the lighter. Reactants and products are each at their lowest found, and apart, from runs that aren't among those timed here. Atoms count as bonded within 1.22 times the sum of their covalent radii plus 0.1 Å, and hollows of different stacking aren't told apart.", "search": "The learned potential PET-MAD began 18 scans and 40 guesses with the bonds half made, and refined the lowest, which it also tried at 24 other places. Another learned potential climbed from 32 copies of the lowest tops. DFT tried 3 of the lowest paths, and a lower one may exist. Moves between sites and conformers are taken to be faster than the step. One calculator jumped between all these structures, which is the likely cause of any warning on its trajectory's energy.", "known_errors": ["Against 15 barriers of small molecules on Ru, Rh, Ir and NiAl, derived from measurements (three are those of functionals that match molecular beams, one of them RPBE), the mean absolute error was 0.41 eV (46% of the mean size) in rev-vdW-DF2, 0.50 (55%) in r²SCAN+rVV10, 0.35 (39%) in optB88-vdW and 0.16 (18%) in RPBE. On average rev-vdW-DF2 put the 7 from the gas 0.56 eV (77%) too low, the 5 splittings on the surface 0.29 eV (31%) too low and the 3 recombinations 0.28 eV (22%) too high. In rev-vdW-DF2, 29 differences between them of over 0.2 eV (0.87 on average) were 58% off, and 86% had the right sign. So rev-vdW-DF2 missed our pass mark (0.2 eV and 25%, with differences under 50% off and 85% right in sign). RPBE met it. Trends between faces are barely tested. No measured case had a halogen, a precursor or a large ligand, or was on Mo or a silicide.", "A random 162 steps were searched again on PET-MAD alone, about three times as hard and from another seed. In rev-vdW-DF2 its top was over 0.1 eV lower (about 14% of a typical barrier) in 24, and that much higher in 11. Only 10 of the lower ones were converged saddles that lead to the products, and those were at most 0.5 eV lower.", "As a test of the program alone, VASP made r²SCAN+rVV10 single points on the same structures for 1099 steps of smaller fragments without spin. Its barriers differed from our DFT code's by a mean 0.004 eV (0.6% of their mean size), and by at most 0.03."], "outcome": "The top is a saddle that was converged on DFT's forces, with a negative curvature along its mode. DFT relaxations from its two sides gave the structures before and after it. Those could stop at 0.05 eV/Å, so either may be a shelf and no true minimum.", "top_above_the_reactants_eV": {"rev-vdW-DF2": 0.56, "r²SCAN+rVV10": 0.69, "optB88-vdW": 0.54, "RPBE": 0.33, "range": "0.36 eV, 68% of their mean size (0.15 eV without RPBE)"}, "reaction_energy_eV": {"rev-vdW-DF2": -0.39, "r²SCAN+rVV10": -0.34, "optB88-vdW": -0.39, "RPBE": -0.84, "range": "0.50 eV, 102% of their mean size (0.05 eV without RPBE)", "signs": "agree"}, "rates": {"about": "By transition-state theory, at kT/h over the highest in free energy of the top and the two sides, with no tunnelling, diffusion or count of equivalent paths. Where two fragments meet, a constant is per site, and is to be multiplied by both coverages. The adsorbate's atoms vibrate harmonically on a rigid slab, with imaginary modes and those under 50 cm⁻¹ raised to that, which understates the entropy of what is loosely bound.", "°C": [200, 300, 400], "forward": {"rev-vdW-DF2_zero_point_change_to_the_top_eV": -0.05, "rev-vdW-DF2_prefactor_over_the_top_at_300_°C_per_s": "5.7e+13", "log10_rate_constant_per_s": {"rev-vdW-DF2": [8.2, 9.3, 10.0], "r²SCAN+rVV10": [6.9, 8.2, 9.1], "optB88-vdW": [8.5, 9.5, 10.2], "RPBE": [10.6, 11.2, 11.7], "range": [3.7, 3.0, 2.6], "range_without_RPBE": [1.6, 1.3, 1.1]}}, "backward": {"rev-vdW-DF2_zero_point_change_to_the_top_eV": 0.01, "rev-vdW-DF2_prefactor_over_the_top_at_300_°C_per_s": "3.1e+11", "log10_rate_constant_per_s": {"rev-vdW-DF2": [1.2, 3.0, 4.2], "r²SCAN+rVV10": [0.4, 2.4, 3.7], "optB88-vdW": [1.4, 3.2, 4.4], "RPBE": [-1.2, 1.0, 2.6], "range": [2.6, 2.2, 1.8], "range_without_RPBE": [1.0, 0.8, 0.7]}}}, "in_rev-vdW-DF2": {"apart": {"CH3N(CH2)CH2C(CH3)(O)O*": "C to 1 Cu; O to 2 Cu (×2)", "CH3N(CH2)CH2*": "C to 1 Cu (×2)", "CH3C(O)O*": "O to 1 Cu (×2)"}, "along_the_path": {"before": {"eV_against_the_top_on_the_structures_mesh": -0.46, "parting_C9–C12_Å": 1.58, "bonded": "C to 1 Cu; O to 2 Cu (×2)"}, "top": {"eV_against_the_top_on_the_structures_mesh": 0.0, "parting_C9–C12_Å": 2.05, "bonded": "C to 1 Cu; O to 1 Cu; O to 2 Cu"}, "after": {"eV_against_the_top_on_the_structures_mesh": -0.59, "parting_C9–C12_Å": 3.74, "bonded": "C to 1 Cu; O to 1 Cu (×2)"}}, "at_the_top": {"bonds_to_the_slab_Å": {"C1–Cu(s)": [2.19], "O17–Cu(s)": [2.01], "O18–Cu(s)": [2.04, 2.11]}, "own_bonds_Å": {"C1–N4": 1.38, "N4–C5": 1.47, "N4–C9": 1.36, "C12–C13": 1.52, "C12–O17": 1.3, "C12–O18": 1.34}, "bader_charge_e": -0.66, "bader_charges_e": {"C1": 0.28, "N4": -1.13, "C5": 0.3, "C9": 0.42, "C12": 1.32, "C13": 0.03, "O17": -1.13, "O18": -1.12}, "work_function_eV": {"clean": 5.02, "with_it": 3.6}, "d_band_centre_of_the_bonded_atoms_when_clean_eV": -2.44, "largest_move_of_a_slab_atom_Å": 0.2, "wavenumbers_cm-1": "423i 54 62 79 99 112 131 148 181 190 226 241 290 312 426 458 469 475 540 600 614 768 783 818 878 924 980 1019 1069 1090 1104 1118 1158 1281 1330 1337 1379 1390 1410 1420 1421 1424 1450 1473 2919 2924 2996 3004 3009 3039 3047 3048 3105 3148", "structure_Å": "C1 0.00 0.00 2.37; H2 -0.25 1.05 2.53; H3 1.07 -0.23 2.43; N4 -0.77 -0.86 3.13; C5 -0.36 -2.26 3.23; H6 -1.11 -2.89 2.71; H7 0.62 -2.40 2.77; H8 -0.33 -2.55 4.29; C9 -1.98 -0.54 3.66; H10 -2.18 0.52 3.76; H11 -2.27 -1.19 4.49; C12 -3.58 -1.05 2.49; C13 -4.66 -0.93 3.55; H14 -5.63 -1.06 3.03; H15 -4.56 -1.73 4.30; H16 -4.66 0.05 4.03; O17 -3.33 -2.24 2.05; O18 -3.57 -0.01 1.64; Cu(s) 0.17 -0.16 0.19; Cu(s) -3.61 -2.45 0.07; Cu(s) -4.93 -0.12 0.03; Cu(s) -2.33 -0.11 0.03"}}, "run_times": ["a search for a fragment's poses with the learned potential PET-MAD (82 atoms): 1,979 s on 16 vCPUs (Intel Xeon).", "a search for a step's saddles with the learned potential PET-MAD (82 atoms): 1,061 s on 16 vCPUs (Intel Xeon).", "rev-vdW-DF2 search for a saddle and its ends in our DFT code, with the learned potential PET-MAD choosing the steps (82 atoms): 755 s on 16 vCPUs (AMD EPYC).", "rev-vdW-DF2 relaxation of a slab in our DFT code (64 atoms): 33 s on 16 vCPUs (AMD EPYC).", "rev-vdW-DF2 single point on a slab in our DFT code, with a search for lower electronic states, 3 runs (64 to 82 atoms): 22 to 370 s each on 16 vCPUs (AMD EPYC).", "r²SCAN+rVV10 single point on a slab in our DFT code, with a search for lower electronic states, 2 runs (64 to 82 atoms): 210 to 360 s each on 16 vCPUs (AMD EPYC, Intel Xeon).", "optB88-vdW single point on a slab in our DFT code, with a search for lower electronic states, 2 runs (64 to 82 atoms): 73 to 81 s each on 16 vCPUs (AMD EPYC, Intel Xeon).", "RPBE single point on a slab in our DFT code, with a search for lower electronic states, 2 runs (64 to 82 atoms): 50 to 134 s each on 16 vCPUs (AMD EPYC).", "searches for saddles and their ends with a learned potential, and not DFT (82 atoms): 22 s on one shared H100.", "rev-vdW-DF2 force constants of an adsorbate by finite differences in our DFT code, 3 runs (82 atoms): 529 to 1,131 s each on 16 vCPUs (AMD EPYC, Intel Xeon)."]}